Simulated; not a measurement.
{"formula": "Sc3Ir2Si4", "space_group": "C2/m", "property": "relaxed structure and formation energy", "method": {"name": "r²SCAN", "program": "dft", "known_error": "On alloys and other crystals with few anions or none in our tests, it missed measured formation enthalpies by 0.05 eV per atom and volumes by 1.5% on average. Its competing phases and elements may have used any of our builds. Put on one zero, their energies agreed within 0.13 meV per atom in nine of ten, but about one magnetic run in fifty ended in another state."}, "notes": ["A learned potential took the relaxation's first steps, and DFT finished it. No distortion of lower symmetry was looked for, except any that an order of spins or orbitals brings, so the crystal may be unstable against one.", "The values with spin–orbit coupling rest on a further run, with no atom moved. All the others leave it out.", "The hull is built from a list of measured and predicted phases of these elements, in the same method. Most of those were relaxed by a learned potential and then loosely by DFT, which in a few left the potential's cell as it was.", "In our tests the cohesive energies of 22 transition metals missed by 0.4 eV per atom on average, and a compound carries its elements' errors in proportion.", "The states at the Fermi level are averaged over about 0.1 eV.", "A label such as Sc1 counts that element's sites, in the structure's order.", "The formation energy is relative to hcp Sc (ferromagnetic in r²SCAN, unlike the real metal; the moments lower that metal by about 40 meV per Sc atom), fcc Ir and diamond Si."], "structure": {"cell": {"a": 10.189, "b": 4.056, "c": 7.648, "beta": 110.06}, "sites": [["Sc", "2a", 0, 0, 0], ["Sc", "4i", 0.3787, 0, 0.304], ["Ir", "4i", 0.3181, 0, 0.6441], ["Si", "4i", 0.0842, 0, 0.4069], ["Si", "4i", 0.2747, 0, 0.9273]], "relaxed_in": "r²SCAN", "before_relaxation": {"source": "a calculated one from the Alexandria database", "space_group": "C2/m", "cell": {"a": 10.214, "b": 4.069, "c": 7.689, "beta": 110.18}, "sites": [["Sc", "2a", 0, 0, 0], ["Sc", "4i", 0.3783, 0, 0.303], ["Ir", "4i", 0.3181, 0, 0.6435], ["Si", "4i", 0.0821, 0, 0.4053], ["Si", "4i", 0.2771, 0, 0.9282]]}}, "values": {"formation_energy_eV_per_atom": -0.985, "energy_above_hull_meV_per_atom": 47, "cohesive_energy_eV_per_atom": 5.99, "band_gap_eV": 0.0, "states_at_fermi_level_per_eV_per_atom": 0.46, "unenhanced_sommerfeld_coefficient_mJ_per_K2_per_mol_of_atoms": 1.1, "density_g_per_cm3": 7.07, "volume_Å3_per_atom": 16.49, "magnetic_order": "none", "formation_energy_with_spin_orbit_eV_per_atom": -0.978, "band_gap_with_spin_orbit_eV": 0.0, "states_at_fermi_level_with_spin_orbit_per_eV_per_atom": 0.46, "dimensions_of_bonding": 3, "is_polar": false, "nearest_neighbours_Å": {"Ir–Si": 2.35, "Sc–Si": 2.71}, "neighbours": {"Sc1": "8 Si (2 at 2.93, 4 at 2.97 and 2 at 3.03 Å), 4 Ir at 3.39 Å and 4 Sc at 3.61 Å", "Sc2": "7 Si at 2.71 to 2.93 Å, 4 Ir (1 at 2.87, 2 at 2.97 and 1 at 2.98 Å) and 3 Sc (1 at 3.16 and 2 at 3.61 Å) [1 more Si at 3.35 Å]", "Ir": "4 Si (3 at 2.35 and 1 at 2.45 Å), 6 Sc (4 at 2.87 to 2.98 and 2 at 3.39 Å) and 2 Ir at 2.97 Å", "Si1": "3 Ir (2 at 2.35 and 1 at 2.45 Å), 1 Si at 2.58 Å and 5 Sc (2 at 2.83 and 3 at 2.93 Å)", "Si2": "1 Ir at 2.35 Å, 2 Si at 2.45 Å and 6 Sc at 2.71 to 3.03 Å"}, "lowest_mixture_of_other_formulas": [{"formula": "Sc5Ir4Si10", "space_group": "P4/mbm", "share_of_atoms": 0.422, "formation_energy_eV_per_atom": -0.898, "structure_is_from": "the Materials Project"}, {"formula": "Sc3IrSi3", "space_group": "Pnma", "share_of_atoms": 0.311, "formation_energy_eV_per_atom": -1.04, "structure_is_from": "the Materials Project"}, {"formula": "ScIrSi", "space_group": "Pnma", "share_of_atoms": 0.267, "formation_energy_eV_per_atom": -1.234, "structure_is_from": "the Materials Project"}], "energy_above_that_mixture_meV_per_atom": 47}, "notes_on_the_results": {"notes": ["Another structure of this formula, one built by analogy with a form of Sc₃Ni₂Si₄, in space group Pnma, lies 45 meV per atom below the crystal. That structure has a formation energy of −1.030 eV per atom and 16.3 Å³ per atom, and is listed with 36 atoms in its primitive cell. On its own mesh of k-points, that structure's gap is zero in r²SCAN.", "The relaxed crystal is itself among the listed phases, one from Alexandria.", "No lower state came from starting with parallel or opposed spins."]}, "run_times": {"relaxation_and_ground_state": ["The learned potential PET-MAD, first guess at the structure, which DFT may not use (9 atoms): 10 s on 4 vCPUs (Intel Xeon).", "r²SCAN single point, 4 runs (9 atoms): from 9 s to 13 s (both of those: 240 k-points, light settings) on 4 vCPUs (Intel Xeon), summing to 43 s.", "r²SCAN single point, 9 runs: from 6 s to 22 s (both of those: 9 atoms, 240 k-points, spin-polarised, light settings) on 16 vCPUs, summing to 1.8 min.", "r²SCAN relaxation (9 atoms, 288 k-points, 6 steps): 11 s on 16 vCPUs (Intel Xeon).", "r²SCAN single point with band energies (9 atoms, 288 k-points, bands at 432 k-points): 12 s on 16 vCPUs (Intel Xeon).", "r²SCAN single point with density of states (9 atoms, 144 k-points, 1,152-point k-mesh for the density of states): 5 s on 16 vCPUs (AMD EPYC).", "r²SCAN+SOC single point with density of states (9 atoms, 144 k-points, 1,152-point k-mesh for the density of states): 39 s on 16 vCPUs (Intel Xeon).", "Together these used 50 vCPU-minutes."]}}